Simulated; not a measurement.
{"formula": "ScGeTe", "space_group": "P4/nmm", "property": "electric field gradients and quadrupole couplings", "method": {"name": "r²SCAN", "program": "dft", "known_error": "In our tests on 74 crystals, 83 quadrupole couplings of various elements lay typically 10% from the measured ones, and within 25% four times in five, though small ones can be far off."}, "notes": ["The gradients are for atoms at rest. Vzz is the tensor's principal value of largest size. A coupling is the size of eQVzz/h, for the isotope's tabulated quadrupole moment Q (Stone, IAEA, INDC(NDS)-0833, 2021).", "Spin–orbit coupling is left out, which can move the gradients at and beside Te. In our tests it moved some heavy elements' by next to nothing, and Bi's in Bi₂Se₃ by over half."], "caution": "Some of these results are doubtful; see the notes after them.", "structure": {"origin_choice": 2, "cell": {"a": 3.867, "c": 8.945}, "sites": [["Sc", "2c", 0.25, 0.25, 0.2532], ["Ge", "2a", 0.75, 0.25, 0], ["Te", "2c", 0.25, 0.25, 0.6318]], "relaxed_in": "r²SCAN", "starting_structure": "a calculated one from the Alexandria database"}, "values": {"sites": {"Sc": {"Vzz_1e21_V_per_m2": 0.98, "asymmetry": 0.0, "Vzz_axis": "along c", "isotope": "45Sc", "quadrupole_coupling_size_MHz": 5.21, "highest_NQR_line_MHz": 1.12}, "Ge": {"Vzz_1e21_V_per_m2": -13.9, "asymmetry": 0.0, "isotope": "73Ge", "quadrupole_coupling_size_MHz": 65.7, "highest_NQR_line_MHz": 10.9}, "Te": {"Vzz_1e21_V_per_m2": 13.5, "asymmetry": 0.0}}}, "ground_state": {"method": "r²SCAN", "program": "dft", "energy_above_hull_meV_per_atom": 143, "magnetic_order": "none"}, "notes_on_the_results": {"notes": ["At Ge and Te, a coarser mesh of k-points may change the gradient by up to a quarter, or by 0.04 × 10²¹ V/m² where it is small."]}, "run_times": {"this_property": ["r²SCAN single point with electric field gradients (6 atoms, 2,904 k-points): 13 s on 16 vCPUs (AMD EPYC).", "r²SCAN single point with electric field gradients (6 atoms, 1,440 k-points): 20 s on 4 vCPUs (AMD EPYC).", "Together these used 4.8 vCPU-minutes."]}}